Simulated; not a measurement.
{"formula": "Fe5O4F8", "space_group": "Cmmm", "property": "band gap and magnetic moments under pressure", "method": {"name": "r²SCAN+U (U = 2.5 eV on Fe), from cells of slightly less and more volume with the shape and atoms relaxed, at 0 K", "program": "dft", "known_error": "In our tests of r²SCAN on nine mostly stiff crystals without moments, the gap's dE/d ln V was on average 1.0 eV from the measured one and its dE/dP 7 meV per GPa, though a soft crystal's error per GPa can be many times that, and those tests say nothing of a magnet's slopes."}, "notes": ["The remaining notes are on the crystal's structure and ground state.", "In our tests on five chlorides and bromides, the gap in r²SCAN with a U was up to 1.5 eV too narrow. We have tested no fluoride, whose gap may be several eV too narrow.", "r²SCAN+U can choose the wrong magnetic order, or give one to a crystal that really has none."], "caution": "Some of these results are doubtful; see the notes after them.", "values": {"gap_slope_with_pressure_meV_per_GPa": -6.1, "gap_slope_with_log_volume_eV": 0.65, "least_direct_gap_slope_with_log_volume_eV": 0.0, "log_moment_slope_with_log_volume": 0.11, "hydrostatic_bulk_modulus_GPa": 107}, "structure": {"cell": {"a": 6.369, "b": 6.869, "c": 8.789}, "sites": [["Fe", "2a", 0, 0, 0], ["Fe", "4k", 0, 0, 0.327], ["Fe", "4l", 0, 0.5, 0.1804], ["O", "8o", 0.1958, 0, 0.156], ["F", "4h", 0.194, 0, 0.5], ["F", "4i", 0, 0.3091, 0], ["F", "8n", 0, 0.2889, 0.322]], "relaxed_in": "r²SCAN+U (U = 2.5 eV on Fe)", "starting_structure": "a calculated one from the Materials Project"}, "ground_state": {"method": "r²SCAN+U", "program": "dft", "energy_above_hull_meV_per_atom": 63, "band_gap_eV": 1.07, "magnetic_order": "ferrimagnetic", "kind_of_order_is_decided_in_this_method": false}, "notes_on_the_results": {"notes": ["With 2% less and more volume (steps of 0.02 in ln V), and the shape and atoms relaxed, in the same magnetic order, the pressure changes by +2.23 and −2.04 GPa, which is a bulk modulus of 107 GPa. Each 1% of volume changes a by 0.32%, b by 0.40% and c by 0.28%.", "The r²SCAN+U gap changes by −13 meV when squeezed and by +12 meV when stretched, so dE/d ln V is 0.65 eV and dE/dP is −6.1 meV per GPa.", "The least direct gap changes by +1 meV when squeezed and by 0 meV when stretched, so its dE/d ln V is 0.00 eV and its dE/dP is 0.0 meV per GPa.", "The integral of the spin density's size, which is 1.31 μB per atom, changes by −0.23% when squeezed and by +0.23% when stretched, so d ln m/d ln V is 0.11. The net moment doesn't change.", "A slope of under 1 eV in the volume is within the method's error, so even its sign is unsure.", "The remaining notes are on the crystal's structure and ground state.", "Learned potentials relaxed some other structures of this formula and put them higher, and DFT didn't calculate them, so one may still be lower.", "The magnetic order is undecided, since the lowest states are too close to rank with confidence.", "The gap depends on the order: in r²SCAN+U and on the same k-points, another state, with opposed spins and no net moment, has a gap that is 0.10 eV wider."]}, "run_times": {"this_property": ["r²SCAN+U relaxation in a fixed cell, 6 runs (17 atoms, 192 k-points, spin-polarised): from 16 s (1 step) to 32 s (5 steps) on 16 vCPUs (AMD EPYC), summing to 2.2 min.", "r²SCAN+U single point with band energies, 3 runs (17 atoms, 192 k-points, spin-polarised): from 10 s (bands at 47 k-points) to 18 s (bands at 48 k-points) on 16 vCPUs (AMD EPYC), summing to 42 s.", "Together these used 47 vCPU-minutes."]}}